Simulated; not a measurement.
{"formula": "Pr(HSeO3)(SeO3)", "space_group": "Pca2_1", "property": "Bader charges", "method": {"name": "r²SCAN+rVV10, with Bader's analysis of the density", "program": "our DFT code", "known_error": "In our tests on ten compounds of lanthanides with 4f in the core, our DFT code's charge on the lanthanide was 0.03 to 0.08 e higher than VASP's, and no other element's differed by more."}, "notes": ["Sites are numbered by element in the order of the structure's list, and are given only where an element's atoms differ by 0.05 e or more.", "A Bader charge is not an oxidation state: in a salt it's usually smaller, and in an alloy it also counts how the atoms share the space.", "Our own script averages the atoms' charges, and gives any maximum of the density on a bond between two like atoms of a non-metal or metalloid to those atoms.", "The remaining notes are on the crystal's structure and ground state.", "Pr is calculated as trivalent, with its 4f electrons held in the core, so their moment and levels are left out. Its PAW file is pslibrary's, regenerated with an added f projector that was set by agreement with VASP.", "Pr's filled 4f level can really lie above the anions' bands, and narrow the gap greatly.", "The gap in r²SCAN+rVV10 is usually too narrow, unless a real 4f level lies inside it."], "values": {"mean_charges_e": {"Pr": 2.35, "H": 0.65, "Se": 2.07, "O": -1.19}, "charges_of_unlike_sites_e": {"O1": -1.2, "O2": -1.17, "O3": -1.21, "O4": -1.21, "O5": -1.19, "O6": -1.15, "O7": -1.18, "O8": -1.21, "O9": -1.16, "O10": -1.2, "O11": -1.22, "O12": -1.2}, "mean_basin_volumes_Å3": {"Pr": 16.2, "H": 1.4, "Se": 16.8, "O": 14.5}}, "structure": {"cell": {"a": 8.403, "b": 7.057, "c": 18.607}, "sites": [["Pr", "4a", 0.051, 0.0785, 0], ["Pr", "4a", 0.1534, 0.5764, 0.0854], ["H", "4a", 0.0921, 0.2766, 0.8024], ["H", "4a", 0.1646, 0.2014, 0.2864], ["Se", "4a", 0.0974, 0.4302, 0.4433], ["Se", "4a", 0.1325, 0.5586, 0.7375], ["Se", "4a", 0.1699, 0.9154, 0.3461], ["Se", "4a", 0.1952, 0.0624, 0.6411], ["O", "4a", 0.0164, 0.1418, 0.6133], ["O", "4a", 0.0038, 0.1913, 0.8652], ["O", "4a", 0.0401, 0.73, 0.9726], ["O", "4a", 0.0742, 0.5971, 0.5105], ["O", "4a", 0.0872, 0.5282, 0.6503], ["O", "4a", 0.0796, 0.1178, 0.3057], ["O", "4a", 0.1714, 0.3191, 0.7638], ["O", "4a", 0.17, 0.2267, 0.113], ["O", "4a", 0.1803, 0.6311, 0.2255], ["O", "4a", 0.2072, 0.992, 0.4296], ["O", "4a", 0.2187, 0.9023, 0.5709], ["O", "4a", 0.2241, 0.356, 0.9733]], "relaxed_in": "r²SCAN+rVV10", "starting_structure": "a calculated one from the Materials Project"}, "ground_state": {"method": "r²SCAN+rVV10", "program": "our DFT code", "energy_above_hull_meV_per_atom": 0, "magnetic_order_without_4f_moments": "none"}, "run_times": {"this_property": ["Our DFT code, r²SCAN+rVV10 single point with Bader charges (80 atoms, 40 k-points): 3.8 min on 16 vCPUs (Intel Xeon)."]}}